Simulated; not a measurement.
{"formula": "Ba3ZrV2O9", "space_group": "C2", "property": "electric field gradients and quadrupole couplings", "method": {"name": "r²SCAN+U (U = 1 eV on V)", "program": "dft", "known_error": "In our tests on 74 crystals, none a known magnet or with a U, 83 quadrupole couplings lay typically 10% from the measured ones, but small ones can be far off, and in four salts with nearly degenerate d orbitals Fe's Mössbauer splittings were mostly 1.6 to 3 times too large."}, "notes": ["The gradients are for atoms at rest. Vzz is the tensor's principal value of largest size. A coupling is the size of eQVzz/h, for the isotope's tabulated quadrupole moment Q (Stone, IAEA, INDC(NDS)-0833, 2021). A site's number counts its element's sites in the structure's order.", "The gradients are those of the magnetic state, whose order, uneven filling of the orbitals or slight distortion can give a site a gradient or an asymmetry that the structure's symmetry forbids. Where it makes a site's atoms differ, the largest is given. An NQR line leaves out the hyperfine field of that order, which would split it.", "The remaining notes are on the crystal's structure and ground state.", "r²SCAN+U can choose the wrong magnetic order, or give one to a crystal that really has none.", "A U can give moments to a compound with one d electron that really has none, as it does the metal SrVO₃, and VO₂, whose ions really pair.", "With a U, an order of the d orbitals can distort a crystal far more than it really does."], "caution": "The crystal's structure or ground state is in some doubt; see the notes after the results.", "structure": {"cell": {"a": 9.952, "b": 5.704, "c": 7.016, "beta": 90.56}, "sites": [["Ba", "2a", 0, 0, 0], ["Ba", "4c", 0.1667, 0.4995, 0.3278], ["Zr", "2b", 0, 0.9982, 0.5], ["V", "4c", 0.1635, 0.4904, 0.8353], ["O", "2a", 0, 0.507, 0], ["O", "4c", 0.0841, 0.2593, 0.6739], ["O", "4c", 0.089, 0.7409, 0.6792], ["O", "4c", 0.1715, 0, 0.3305], ["O", "4c", 0.2459, 0.2852, 0.9919]], "relaxed_in": "r²SCAN+U (U = 1 eV on V)", "starting_structure": "a calculated one from the Alexandria database"}, "values": {"sites": {"Ba1": {"Vzz_1e21_V_per_m2": -1.81, "asymmetry": 0.25, "isotope": "137Ba", "quadrupole_coupling_size_MHz": 10.3, "highest_NQR_line_MHz": 5.22}, "Ba2": {"Vzz_1e21_V_per_m2": 2.49, "asymmetry": 0.61, "isotope": "137Ba", "quadrupole_coupling_size_MHz": 14.2, "highest_NQR_line_MHz": 7.52}, "Zr": {"Vzz_1e21_V_per_m2": -3.28, "asymmetry": 0.47, "isotope": "91Zr", "quadrupole_coupling_size_MHz": 14.0, "highest_NQR_line_MHz": 4.03}, "V": {"Vzz_1e21_V_per_m2": -2.82, "asymmetry": 0.26, "Vzz_axis": "towards a neighbouring O", "isotope": "51V", "quadrupole_coupling_size_MHz": 3.55, "highest_NQR_line_MHz": 0.755}, "O1": {"Vzz_1e21_V_per_m2": 5.66, "asymmetry": 0.1, "isotope": "17O", "quadrupole_coupling_size_MHz": 3.51, "highest_NQR_line_MHz": 1.05}, "O2": {"Vzz_1e21_V_per_m2": 3.75, "asymmetry": 0.68, "isotope": "17O", "quadrupole_coupling_size_MHz": 2.32, "highest_NQR_line_MHz": 0.648}, "O3": {"Vzz_1e21_V_per_m2": 1.8, "asymmetry": 0.64, "isotope": "17O", "quadrupole_coupling_size_MHz": 1.11, "highest_NQR_line_MHz": 0.312}, "O4": {"Vzz_1e21_V_per_m2": 2.88, "asymmetry": 0.1, "isotope": "17O", "quadrupole_coupling_size_MHz": 1.78, "highest_NQR_line_MHz": 0.533}, "O5": {"Vzz_1e21_V_per_m2": 2.72, "asymmetry": 0.49, "isotope": "17O", "quadrupole_coupling_size_MHz": 1.68, "highest_NQR_line_MHz": 0.484}}}, "ground_state": {"method": "r²SCAN+U", "program": "dft", "energy_above_hull_meV_per_atom": 45, "magnetic_order": "antiferromagnetic"}, "notes_on_the_results": {"notes": ["By Löwdin's projections, V's d orbitals hold 3.16 electrons, and dxy + dx²−y² − (dxz + dyz)/2 − dz² is −0.29, with z along the axis of Vzz. These counts move charge from anions to cations, so they compare only between sites with like neighbours, and to about 0.03 electron. A positive imbalance makes Vzz more positive, but uneven p orbitals, which aren't counted, often outweigh it.", "The remaining notes are on the crystal's structure and ground state.", "The crystal's relaxation began in space group P-3m1 with 15 atoms in the primitive cell, and didn't keep that symmetry.", "The lowest calculated mixture of competing phases rests on the fitted energy of V, with which that metal's compounds are usually off by 0.1 eV for each of its atoms, and seldom by over 0.3. Alloys and other metal-rich compounds of V are left out in r²SCAN+U, and one of them might lower the mixture.", "The electrons with a U may settle in several states, and this is the lowest that a search found in this cell."]}, "run_times": {"this_property": ["r²SCAN+U single point with electric field gradients (30 atoms, 120 k-points, spin-polarised): 89 s on 16 vCPUs (AMD EPYC).", "r²SCAN+U single point (30 atoms, 120 k-points, spin-polarised): 2.1 min on 16 vCPUs (AMD EPYC).", "Together these used 58 vCPU-minutes."]}}